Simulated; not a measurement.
{"formula": "CeRhIn5", "space_group": "P4/mmm", "property": "the elastic constants, and the bulk, shear and Young's moduli", "method": {"name": "small strains, starting from the crystal as relaxed in revPBE+D3", "program": "our DFT code", "run_in": "revPBE+D3", "as_run": ["Our DFT code strained the relaxed crystal, in revPBE+D3."], "in_general": "The cell is strained slightly along each independent direction, its atoms are relaxed, and the elastic constants are read from the stresses, in the ground state's own method and magnetic order. The moduli are Hill's means for a dense polycrystal at 0 K. They say how a perfect crystal gives at first, and nothing of when it yields or breaks. Our DFT code, VASP or ABINIT gives the forces and stresses, and our own scripts fit the constants to them. Outside our DFT code they also relax the atoms, and they correct VASP's stress for its cutoff."}, "notes": ["Our DFT code strained the relaxed crystal, in revPBE+D3."], "values": {"bulk_modulus_in_GPa": 79, "shear_modulus_in_GPa": 48, "Young's_modulus_in_GPa": 119}, "structure": {"cell": {"a": 4.632, "c": 7.456}, "sites": [["Ce", "1a", 0, 0, 0], ["Rh", "1b", 0, 0, 0.5], ["In", "1c", 0.5, 0.5, 0], ["In", "4i", 0, 0.5, 0.3016]], "relaxed_in": "revPBE+D3", "starting_structure": "a calculated one from the Materials Project"}, "notes_on_the_results": {"notes": ["Elastic constants in GPa (atoms relaxed under strains of about 2%, x along a and y in the plane of a and b): C₁₁ = 147, C₁₂ = 36.0, C₁₃ = 51.9, C₃₃ = 137, C₄₄ = 50.0, C₆₆ = 43.2.", "A polycrystal, by Hill's mean: bulk modulus 78.9 GPa, shear modulus 47.7 GPa, Young's modulus 119 GPa, Poisson's ratio 0.25."]}, "run_times": {"this_calculation": ["Our DFT code, revPBE+D3 relaxation in a fixed cell for the elastic constants, 5 runs (7 atoms, 2,025 k-points, spin-polarised): from 69 s (3 steps) to 5.0 min (4 steps) on 16 vCPUs, summing to 14 min."]}}